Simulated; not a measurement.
{"formula": "Ba3Mn2ZrO9", "space_group": "P6_3/mmc", "property": "electric field gradients and quadrupole couplings", "method": {"name": "r²SCAN+U (U = 1.7 eV on Mn)", "program": "dft", "known_error": "In our tests on 74 crystals, none a known magnet or with a U, 83 quadrupole couplings lay typically 10% from the measured ones, but small ones can be far off, and in four salts with nearly degenerate d orbitals Fe's Mössbauer splittings were mostly 1.6 to 3 times too large."}, "notes": ["The gradients are for atoms at rest. Vzz is the tensor's principal value of largest size. A coupling is the size of eQVzz/h, for the isotope's tabulated quadrupole moment Q (Stone, IAEA, INDC(NDS)-0833, 2021). A site's number counts its element's sites in the structure's order.", "The gradients are those of the magnetic state, whose order, uneven filling of the orbitals or slight distortion can give a site a gradient or an asymmetry that the structure's symmetry forbids. Where it makes a site's atoms differ, the largest is given. An NQR line leaves out the hyperfine field of that order, which would split it.", "The remaining notes are on the crystal's structure and ground state.", "In our tests on oxides, the gap in r²SCAN with a U missed measured ones by 0.5 eV on average, and was about as often too wide as too narrow.", "r²SCAN+U can choose the wrong magnetic order, or give one to a crystal that really has none."], "values": {"sites": {"Ba1": {"Vzz_1e21_V_per_m2": 2.32, "asymmetry": 0.0, "isotope": "137Ba", "quadrupole_coupling_size_MHz": 13.2, "highest_NQR_line_MHz": 6.62}, "Ba2": {"Vzz_1e21_V_per_m2": 4.66, "asymmetry": 0.0, "isotope": "137Ba", "quadrupole_coupling_size_MHz": 26.6, "highest_NQR_line_MHz": 13.3}, "Mn": {"Vzz_1e21_V_per_m2": -0.69, "asymmetry": 0.0, "Vzz_axis": "along c", "isotope": "55Mn", "quadrupole_coupling_size_MHz": 5.53, "highest_NQR_line_MHz": 1.66}, "Zr": {"Vzz_1e21_V_per_m2": 1.74, "asymmetry": 0.0, "isotope": "91Zr", "quadrupole_coupling_size_MHz": 7.4, "highest_NQR_line_MHz": 2.22}, "O1": {"Vzz_1e21_V_per_m2": -8.42, "asymmetry": 0.09, "isotope": "17O", "quadrupole_coupling_size_MHz": 5.21, "highest_NQR_line_MHz": 1.56}, "O2": {"Vzz_1e21_V_per_m2": 5.52, "asymmetry": 0.03, "isotope": "17O", "quadrupole_coupling_size_MHz": 3.42, "highest_NQR_line_MHz": 1.03}}}, "structure": {"cell": {"a": 5.741, "c": 14.043}, "sites": [["Ba", "2b", 0, 0, 0.25], ["Ba", "4f", "1/3", "2/3", 0.0951], ["Mn", "4f", "1/3", "2/3", 0.6591], ["Zr", "2a", 0, 0, 0], ["O", "6h", 0.5219, 0.0438, 0.25], ["O", "12k", 0.1728, 0.3456, 0.5849]], "relaxed_in": "r²SCAN+U (U = 1.7 eV on Mn)", "starting_structure": "a guess, made by putting other elements into another crystal's structure, and relaxing or resizing it with learned potentials"}, "ground_state": {"method": "r²SCAN+U", "program": "dft", "energy_above_hull_meV_per_atom": 1, "magnetic_order": "antiferromagnetic"}, "notes_on_the_results": {"notes": ["By Löwdin's projections, Mn's d orbitals hold 4.99 electrons, and dxy + dx²−y² − (dxz + dyz)/2 − dz² is 0.00, with z along the axis of Vzz. These counts move charge from anions to cations, so they compare only between sites with like neighbours, and to about 0.03 electron. A positive imbalance makes Vzz more positive, but uneven p orbitals, which aren't counted, often outweigh it."]}, "run_times": {"this_property": ["r²SCAN+U single point with electric field gradients (30 atoms, 147 k-points, spin-polarised): 39 s on 16 vCPUs (AMD EPYC).", "r²SCAN+U single point (30 atoms, 147 k-points, spin-polarised): 56 s on 16 vCPUs (AMD EPYC).", "Together these used 25 vCPU-minutes."]}}